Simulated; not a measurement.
{"formula": "Ga2SbAs", "space_group": "P-4m2", "property": "point defect", "of": {"defect": "Mg on Ga's site"}, "method": {"name": "DD-RSH-CAM supercell at one k-point, with the atoms held where r²SCAN+rVV10 left them after a search in PBEsol, and corrected for its size", "program": "VASP 6.6.1, with our DFT code for the band gap and the permittivities, and pydefect 0.10.1 for the correction", "known_error": "Four deep acceptors' levels were 0.4 to 1.2 eV deeper than measured."}, "notes": ["Only the nearest neighbours are listed, so longer bonds may be left out.", "The remaining notes are on the crystal's structure and ground state.", "The ground state's two gaps alone don't show whether spin–orbit coupling has inverted the bands.", "With spin–orbit coupling a gap in r²SCAN+rVV10 is usually too narrow, unless the bands are inverted, so it needn't be nearer the real one than the gap without."], "caution": "Some of these results are doubtful; see the notes after them.", "structure": {"cell": {"a": 4.157, "c": 5.88}, "sites": [["Ga", "2g", 0, 0.5, 0.2672], ["Sb", "1a", 0, 0, 0], ["As", "1c", 0.5, 0.5, 0.5]], "relaxed_in": "r²SCAN+rVV10", "starting_structure": "an ordered model of a disordered alloy, made by putting other elements into a structure from the Materials Project or the Crystallography Open Database and relaxing it with the learned potential PET-OMat"}, "values": {"host_band_gap_eV": 0.69, "stable_charges": [0, -1], "further_charges_may_be_stable": true, "transition_levels": [{"charges": "0/-1", "above_valence_band_eV": null, "below_conduction_band_eV": null}]}, "ground_state": {"method": "r²SCAN+rVV10", "program": "our DFT code", "energy_above_hull_meV_per_atom": 35, "magnetic_order": "none"}, "notes_on_the_results": {"notes": ["Charges from +1 to −1 were calculated, in a supercell of 48 atoms whose images lie 11.0 Å apart. There, at one mean-value k-point, away from Γ, VASP relaxed six defect structures with PBEsol, and then, with r²SCAN+rVV10, the best at each charge that the defect held. A relaxation stops, often at its first step in the second functional, once it is predicted to gain under 4 meV more in the first or 8 meV in the second, and that gain is counted. One that runs out of steps may have up to 50 meV left. The size correction (after Kumagai and Oba) uses a static permittivity of 15.9. Across a direct gap of only 0.32 eV that permittivity may be too large, and so the correction too small.", "VASP then ran DD-RSH-CAM on two of the defect's structures and on the perfect cell, with the atoms held. Those are the states that were stable in r²SCAN or might become so, and the hybrid hasn't tested any other charge. The valence-band top is the perfect cell's highest level, moved by r²SCAN's step from its k-point to the true top, and the gap of 0.7 eV is DD-RSH-CAM's by our DFT code. These values leave out spin–orbit coupling, which narrows the ground state's gap by 0.18 eV. DD-RSH-CAM's share of exact exchange falls from 100% at short range to 7% at long range, which is the inverse of the crystal's electronic permittivity, and is half way between at 0.4 Å.", "As the Fermi level rises through the gap, the defect's charge goes from 0 to −1. (0/−1) isn't settled: at a charge of 0, the search for a trapped hole found only one that has at most a quarter of its orbital on any one atom, and whose depth this method can't give. It isn't known whether the defect can turn positive.", "Counting from the valence-band top, the study from r²SCAN+rVV10's energies, in HSE06's gap of 0.7 eV, has (0/−1) not settled.", "At a charge of −1, it has 2 As at 2.55 Å and 2 Sb at 2.70 Å, where Ga had 2 As at 2.49 Å and 2 Sb at 2.61 Å.", "These further numbers aren't settled. By DD-RSH-CAM's own states, at 0 and −1, (0/−1) lies 0.00 eV inside the valence band. The energy of a hole in a wide orbital depends on the cell. At its one k-point, the perfect crystal's highest filled level lies 0.52 eV below the valence-band top, and the hole gains up to 0.13 eV by exchange with itself.", "The remaining notes are on the crystal's structure and ground state.", "In r²SCAN+rVV10, a gap as narrow as this crystal's is often half the real one, or less."]}, "run_times": {"this_property": ["Our DFT code, r²SCAN DFPT permittivity and Born charges with their ground state (4 atoms, 392 k-points, 4,400-point k-mesh for the density and further k-points of its own for the field's response): 1.7 min on 4 vCPUs (AMD EPYC).", "Our DFT code, RPA@r²SCAN dielectric matrix at one q-point with its ground state (4 atoms, 4 k-points, 912 empty bands, 150 eV screening cutoff): 7 s on 16 vCPUs (AMD EPYC).", "Our DFT code, DD-RSH-CAM single point (4 atoms, 245 k-points): 32 s on 16 vCPUs (AMD EPYC).", "Our DFT code, DD-RSH-CAM's screened stand-in single point with band energies (4 atoms, 245 k-points, bands at 3 k-points): 53 s on 16 vCPUs (AMD EPYC).", "Our DFT code, r²SCAN single point, 2 runs (4 atoms): 5 s (96 k-points) and 7 s (392 k-points) on 4 vCPUs (AMD EPYC).", "Our DFT code, r²SCAN single point with band energies, 4 runs (4 atoms): from 7 s (216 k-points, bands at 13 k-points) to 9 s (216 k-points, bands at 138 k-points) on 4 vCPUs (AMD EPYC), summing to 30 s.", "Our DFT code, HSE06 single point with band energies (4 atoms, 245 k-points, bands at 3 k-points): 44 s on 16 vCPUs (AMD EPYC).", "Our DFT code, r²SCAN DFPT Γ-point phonons, permittivity and Born charges with their ground state (4 atoms, 392 k-points, 4,400-point k-mesh for the density and further k-points of its own for the field's response): 47 s on 16 vCPUs (AMD EPYC).", "pydefect, finite-size charge corrections, 10 runs: 2 to 3 s each on 4 vCPUs (AMD EPYC), summing to 22 s.", "Its runs, timed or not, include those on the perfect crystal, and the semilocal search for the defect's structures."]}}